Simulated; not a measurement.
{"formula": "SrBiO2Br", "space_group": "Cmcm", "property": "point defect", "of": {"defect": "Sr vacancy"}, "method": {"name": "HSE06 supercell at one k-point, with the atoms held where r²SCAN left them after a search in PBEsol, and corrected for its size", "program": "VASP 6.6.1, with our DFT code for the band gap and the permittivities, and pydefect 0.10.1 for the correction", "known_error": "This sort of defect wasn't checked systematically, but donors' levels deeper than 0.1 eV were 0.3 eV from measured ones on average, and anion vacancies' 0.5 eV; it binds localised holes less deeply than our study in r²SCAN, by up to 2 eV in the widest gaps."}, "notes": ["Charges from +4 to −2 were calculated, in a supercell of 60 atoms whose images lie 11.3 Å apart. There, at one mean-value k-point, away from Γ, VASP relaxed 50 defect structures with PBEsol, and then, with r²SCAN, the best at each charge that the defect held. A relaxation stops, often at its first step in the second functional, once it is predicted to gain under 4 meV more in the first or 8 meV in the second, and that gain is counted. One that runs out of steps may have up to 50 meV left. The size correction (after Kumagai and Oba) uses a static permittivity of 9.1 to 16.6 by axis.", "Each charge's spin was chosen at a k-point that splits degenerate levels, and in PBEsol unless another came close there, so a higher one may be the true one. Only the nearest neighbours are listed, so longer bonds may be left out.", "In such a compound of Bi, HSE06's gap may be too wide as well as too narrow, and the levels' depths err with it.", "The remaining notes are on the crystal's structure and ground state.", "With spin–orbit coupling a gap in r²SCAN is usually too narrow, so it needn't be nearer the real one than the gap without."], "caution": "Some of these results are doubtful; see the notes after them.", "structure": {"cell": {"a": 5.8, "b": 12.925, "c": 5.674}, "sites": [["Sr", "4c", 0, 0.1029, 0.25], ["Bi", "4c", 0, 0.4217, 0.25], ["O", "8e", 0.268, 0, 0], ["Br", "4c", 0, 0.7555, 0.25]], "relaxed_in": "r²SCAN", "starting_structure": "a measured one from the Crystallography Open Database"}, "values": {"host_band_gap_eV": 4.25, "stable_charges": null, "transition_levels": [{"charges": "+2/+1", "above_valence_band_eV": null, "below_conduction_band_eV": null}, {"charges": "+1/-2", "above_valence_band_eV": null, "below_conduction_band_eV": null}]}, "ground_state": {"method": "r²SCAN", "program": "our DFT code", "energy_above_hull_meV_per_atom": 0, "magnetic_order": "none"}, "notes_on_the_results": {"notes": ["VASP then ran HSE06 on seven of the defect's structures and on the perfect cell, with the atoms held. Those are the states that were stable in r²SCAN or might become so, and the hybrid hasn't tested any other charge. The valence-band top is the perfect cell's highest level, moved by r²SCAN's step from its k-point to the true top, and the gap of 4.3 eV is HSE06's by our DFT code. These values leave out spin–orbit coupling, which narrows the ground state's gap by 0.23 eV.", "As the Fermi level rises through the gap, the defect's charge seems to go from +2 to +1, then −2. (+2/+1) isn't settled, and came out 0.78 eV above the valence-band top and 3.47 eV below the conduction-band bottom. (+1/−2) isn't settled: at a charge of −1, the study in r²SCAN, with self-interaction taken out, traps its hole, and the hybrid binds it less than that study does, and by under 0.6 eV if at all, on a structure from that study. Whatever that state's energy, the charges 0 and −2 cross 0.65 eV above the valence-band top and 3.61 eV below the conduction-band bottom. The charge of +1 may not be stable at all, since the state at a charge of −1 may lie lower.", "Counting from the valence-band top, the study from r²SCAN's energies, in the same gap, has (+2/−1) unsettled at 0.63 eV; (−1/−2) at 1.14 eV. That study's energy at a charge of −1 isn't plain r²SCAN's, whose self-interaction tends to spread a carrier. The trapped hole's energy is taken from its orbital, as calculated in the same structure without that carrier. Not all of that study's levels are settled.", "At a charge of −2, its 4 nearest O (at first 2.49 Å away) move about 0.2 Å outwards. At a charge of +1, with one unpaired electron and 94% of the atoms' spin on two O, its 4 nearest O (at first 2.49 Å away) move by up to 0.2 Å outwards and 0.6 Å inwards, and two O have formed a bond of 1.37 Å. At a charge of +2, with two unpaired electrons and 96% of the atoms' spin on two O, one O atom nearby moves 1.1 Å towards the site, and then has 1 O at 1.23 Å, while one other O atom moves 1.1 Å towards the site.", "At a charge of +1, HSE06 leaves a force of 2.1 eV/Å, net of any in the perfect cell, on an atom, so that state might gain up to some tenths of an eV by relaxing. With self-interaction taken out, the study in r²SCAN traps a hole 1.14 eV from the valence-band top, at a charge of −1. Methods can differ by half an eV or more on such a carrier, even on one structure.", "At a charge of +4 at least one starting structure didn't settle, or rearranged the whole cell, and is left out. At a charge of 0 or above, the vacancy's holes can bond the anions around it in many ways. So further starting structures brought those anions together, or moved one towards the empty site. The most promising new structures, if any, were also relaxed in r²SCAN, and count where it finds them clearly lower. A still lower one isn't ruled out.", "These further numbers aren't settled. A state at a charge of −1 isn't counted, since a carrier is bound less than in r²SCAN with its self-interaction taken out. If it is counted, then by HSE06's own states, at +4, +3, +2, +1, 0, −1 and −2, the metastable (−1/−2) lies 0.59 eV above the valence-band top, and (+1/−2) lies 0.87 eV above the valence-band top.", "The study in r²SCAN has these doubts, which the hybrid hasn't tested. With the Fermi level at the valence-band top, Bi on Sr's site and a distant vacancy of Bi together cost 0.5 eV less, so there this vacancy may turn into such a pair.", "The remaining notes are on the crystal's structure and ground state.", "Without spin–orbit coupling, a wide gap in r²SCAN of an oxide of Bi is typically within about 10% of the measured edge of absorption."]}, "run_times": {"this_property": ["Our DFT code, r²SCAN single point (10 atoms, 48 k-points): 7 s on 4 vCPUs (AMD EPYC).", "Our DFT code, HSE06 single point with band energies (10 atoms, 36 k-points, bands at 2 k-points): 43 s on 16 vCPUs (Intel Xeon).", "Our DFT code, r²SCAN single point with band energies (10 atoms, 90 k-points, bands at 4 k-points): 9 s on 4 vCPUs (Intel Xeon).", "Our DFT code, r²SCAN DFPT Γ-point phonons, permittivity and Born charges with their ground state (10 atoms, 48 k-points, further k-points of its own for the field's response): 22 s on 16 vCPUs (AMD EPYC).", "pydefect, finite-size charge corrections, 67 runs: 2 to 5 s each on 4 vCPUs, summing to 2.6 min.", "Its runs, timed or not, include those on the perfect crystal, and the semilocal search for the defect's structures."]}}